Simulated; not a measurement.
{"formula": "SiC", "crystal": "3C-SiC", "space_group": "F-43m", "property": "how much a point defect lowers the lattice thermal conductivity", "of": {"defect": "F on C's site", "site": "4c (0.25, 0.25, 0.25)", "charge": 2, "unpaired_electrons": 1, "guest's_distance_from_that_site_in_r²SCAN_Å": 0.3, "masses_amu": {"F": 19.0, "C": 12.0}, "1e20_per_cm3_as_percent_of_the_atoms": 0.1}, "series": ["Defects on C's site in 3C-SiC, at a charge of +2, as scatterers of heat", "F on C's site in 3C-SiC, at each charge, as a scatterer of heat", "F on C's site in different crystals, at a charge of +2, as a scatterer of heat"], "method": {"programs": "VASP 6.6.1 for the forces, phono3py 4.13 for three-phonon scattering and the Boltzmann equation, FourPhonon 1.3 for four-phonon scattering, and our own scripts for the sum over the three lowest branches, isotope scattering (by Tamura's formula), relaxations, force constants and T-matrix", "steps": ["The defect's spin and starting structure were taken from a separate search of ours in VASP, among several structures. By that search's energies in r²SCAN, set against HSE06's band edges, this is its stable charge for Fermi levels from 1.15 to 1.3 eV above the valence-band top, in a gap of 2.23 eV.", "It was relaxed in r²SCAN in supercells of 64 and 216 sites, and from r²SCAN's structure in HSE06 and in PBEsol in 64, each at that method's own lattice constants, in a uniform background charge, with its spin held. Since one k-point can distort a defect in the small supercell, r²SCAN relaxed it there with 4 symmetric ones, and the force that one alone then leaves was taken out of the other two methods' relaxations. Its distances and stretching constants are given for the large supercell in r²SCAN, and for the small one in the other two. ", "In each of those, force constants were calculated for the guest and its first neighbours, and for any far-moved or spin-bearing atoms and their neighbours, by moves of ±0.02 Å, with symmetry used for equivalent atoms. In r²SCAN's small supercell that was done for the nearest 17 atoms, out to about the second neighbours, and every method takes the outer ones' part from there. HSE06 and PBEsol take the change from the small supercell to the large one from r²SCAN. Further out, to about 8 Å, the change in the force constants comes from the defect's strain and the pure crystal's third-order constants.", "Each phonon's rate of scattering is the T-matrix's, which holds to all orders for one defect in an endless crystal (after Mingo and others, 2010). It's averaged over the defect's orientations, multiplied by the concentration, and added to the phonon's other rates. A rate that is given for a frequency is a weighted mean over the phonons within about 12% of it, each scaled to it as the fourth power (or within about 20% and as the square, for the pure crystal's). So near a sharp resonance it can be far from the rate at that very frequency. Mass and bonds interfere, so their separate parts don't add up to the whole. A resonance here is a frequency at which one scattering channel's phase shift rises through an odd multiple of π/2, where that channel scatters as strongly as it can. It may be sharp or very broad, and is counted only if the shift goes on by at least 0.1π before it falls back. The shifts are found with the crystal's spectrum smoothed over about 0.2% of its highest frequency, so a resonance that needs a sharper feature of that spectrum, such as a flat band's edge, isn't counted. In 200 tests on coarser grids of frequencies and wavevectors, 96% gave the same result within 3%. In the others the lowest resonance moved by up to 60%, or was found on only one grid.", "The pure crystal was relaxed in each method, at 0 K and with no thermal expansion. HSE06's was relaxed in r²SCAN with the hybrid's change in the forces and stress added, as found in a supercell of 64 atoms.", "Its harmonic force constants come from moving each atom by ±0.02 Å, in r²SCAN in a supercell of 216 atoms. HSE06's and PBEsol's are those, plus the method's own difference from r²SCAN in 64 atoms. Each supercell has one k-point, away from Γ, and a cutoff of 420 eV. The dipoles' long-range part has VASP's Born charges in PBEsol, and the electronic permittivity in r²SCAN from our DFT code. It's multiplied by 1.02 in HSE06 and 0.92 in PBEsol, as fitted to their distant force constants.", "Its third- and fourth-order constants were fitted to the forces in small, randomly shaken supercells, in r²SCAN and in PBEsol. HSE06 has no fit of its own. It takes r²SCAN's, with the third order multiplied by 1.02, the ratio of the two methods' cubic forces in one shaken supercell.", "The conductivity is the lattice's alone, with three-phonon, four-phonon and natural isotope scattering, and is a mean over directions unless one is named. Relaxation times were summed over a mesh of 29,791 wavevectors, except in the three lowest branches, which our own script summed over 6,000 distinct ones that crowd towards Γ. There the three- and four-phonon rates are interpolated, with the three-phonon ones near Γ calculated on meshes two and four times as fine. For longer waves than were calculated, both are taken to fall as the square of the frequency. What the full solution of the Boltzmann equation adds to the relaxation times' result was taken from a mesh of 9,261 wavevectors, and the tunnelling between branches was added."], "known_error": "This method missed our pass mark against measurements at 300 K. For 11 impurities that give few free carriers, r²SCAN's added thermal resistivity is typically off by a factor of 1.6, either way, where the mark was 1.5. The worst three are off by 2.5 to 3, and the conductivity itself typically by 22%. Of 21 pairs of their samples that differ clearly, 15 are in the right order. A twelfth impurity gave no result. It's much worse for dopants that give free carriers. For five in Si, 3C-SiC and GaN, the measured added resistivity is typically four times r²SCAN's, and can be far more, probably because the carriers' own scattering is left out. So these values aren't those of a crystal with that many free carriers. The change in the force constants is cut off beyond the nearest atoms, in every method alike. Against r²SCAN's own forces for a frozen sound wave, on ten dopants, that put the bonds' part of the scattering off by about 10% in the middle of the acoustic band, and by a typical factor of 1.5 (2.7 at worst) at the lowest frequencies tested, either way. Against published calculations of 12 defects, r²SCAN's added resistivity is within 40% for nine. For three shallow dopants it's about two to four times smaller than theirs, which we haven't explained."}, "results": {"r²SCAN": {"mean_conductivity_at_300_K_without_free_carriers_W_per_m_K": {"pure": 477, "1e17 per cm³": 474, "1e18 per cm³": 454, "1e19 per cm³": 350, "1e20 per cm³": 143, "1e21 per cm³": 32.5}, "defects_per_cm3_that_lower_it_by": {"a tenth": 2.4e+18, "half": 3.4e+19}, "with_1e20_defects_per_cm3": {"fall_at_300_K_percent": 70, "added_thermal_resistivity_at_300_K_m_K_per_kW": 4.9, "conductivity_at_300_K_with_part_of_the_scattering_W_per_m_K": {"the change of mass alone": 460, "the change of the bonds alone": 137}, "other_conductivities_W_per_m_K": {"at 200 K": {"pure": 921, "with_defects": 169}, "at 400 K": {"pure": 317, "with_defects": 123}, "at 600 K": {"pure": 190, "with_defects": 95.8}, "with boundaries that limit free paths to 20 nm, at 300 K": {"pure": 37.9, "with_defects": 29.3}, "with boundaries that limit free paths to 100 nm, at 300 K": {"pure": 115, "with_defects": 62.1}, "with boundaries that limit free paths to 1000 nm, at 300 K": {"pure": 282, "with_defects": 97.5}}, "below_which_half_of_the_heat_is_carried_by_relaxation_times_at_300_K": {"frequency_THz": {"pure": 5.7}, "free_path_nm": {"pure": 470}}, "mean_scattering_rates_of_phonons_at_300_K_per_ns": {"2 THz": {"by_their_mass_alone": 0.0041, "in_the_pure_crystal": 1.9}, "3 THz": {"by_their_mass_alone": 0.022, "in_the_pure_crystal": 9.2}, "4 THz": {"by_their_mass_alone": 0.075, "in_the_pure_crystal": 8.1}, "6 THz": {"by_their_mass_alone": 0.48, "in_the_pure_crystal": 25}, "8 THz": {"by_their_mass_alone": 2.3, "in_the_pure_crystal": 28}}}, "lowest_resonance": {"frequency_THz": 2.6}, "the_guest's_neighbours": [{"to": "1 Si", "distance_Å": 1.8, "stretching_constant_eV_per_Å2": 3.1}, {"to": "3 Si", "distance_Å": 2.34, "stretching_constant_eV_per_Å2": -1.1}], "C's_neighbours_in_the_pure_crystal": [{"to": "4 Si", "distance_Å": 1.89, "stretching_constant_eV_per_Å2": 10.0}], "principal_stiffnesses_against_moving_that_atom_alone_eV_per_Å2": {"F": [6.3], "C in the pure crystal": [25.4, 25.4, 25.4]}}, "HSE06": {"mean_conductivity_at_300_K_without_free_carriers_W_per_m_K": {"pure": 517, "1e17 per cm³": 514, "1e18 per cm³": 495, "1e19 per cm³": 389, "1e20 per cm³": 164, "1e21 per cm³": 39.5}, "defects_per_cm3_that_lower_it_by": {"a tenth": 2.8e+18, "half": 3.8e+19}, "with_1e20_defects_per_cm3": {"fall_at_300_K_percent": 68, "added_thermal_resistivity_at_300_K_m_K_per_kW": 4.2, "conductivity_at_300_K_with_part_of_the_scattering_W_per_m_K": {"the change of mass alone": 497, "the change of the bonds alone": 158}, "other_conductivities_W_per_m_K": {"at 200 K": {"pure": 986, "with_defects": 197}, "at 400 K": {"pure": 344, "with_defects": 140}, "at 600 K": {"pure": 207, "with_defects": 109}, "with boundaries that limit free paths to 20 nm, at 300 K": {"pure": 39.1, "with_defects": 30.4}, "with boundaries that limit free paths to 100 nm, at 300 K": {"pure": 121, "with_defects": 65.7}, "with boundaries that limit free paths to 1000 nm, at 300 K": {"pure": 305, "with_defects": 105}}, "below_which_half_of_the_heat_is_carried_by_relaxation_times_at_300_K": {"frequency_THz": {"pure": 5.8}, "free_path_nm": {"pure": 510}}, "mean_scattering_rates_of_phonons_at_300_K_per_ns": {"2 THz": {"by_their_mass_alone": 0.0041, "in_the_pure_crystal": 1.9}, "3 THz": {"by_their_mass_alone": 0.022, "in_the_pure_crystal": 8.5}, "4 THz": {"by_their_mass_alone": 0.075, "in_the_pure_crystal": 7.4}, "6 THz": {"by_their_mass_alone": 0.48, "in_the_pure_crystal": 22}, "8 THz": {"by_their_mass_alone": 2.4, "in_the_pure_crystal": 28}, "12 THz": {"by_their_mass_alone": 2.7, "in_the_pure_crystal": 91}}}, "lowest_resonance": {"frequency_THz": 3.0}, "the_guest's_neighbours": [{"to": "1 Si"}, {"to": "3 Si"}], "C's_neighbours_in_the_pure_crystal": [{"to": "4 Si", "distance_Å": 1.88, "stretching_constant_eV_per_Å2": 10.5}], "principal_stiffnesses_against_moving_that_atom_alone_eV_per_Å2": {"F": [2.0, 2.0, 5.6], "C in the pure crystal": [26.1, 26.1, 26.1]}}, "PBEsol": {"mean_conductivity_at_300_K_without_free_carriers_W_per_m_K": {"pure": 463, "1e17 per cm³": 461, "1e18 per cm³": 447, "1e19 per cm³": 364, "1e20 per cm³": 166, "1e21 per cm³": 42.4}, "defects_per_cm3_that_lower_it_by": {"a tenth": 3.5e+18, "half": 4.8e+19}, "with_1e20_defects_per_cm3": {"fall_at_300_K_percent": 64, "added_thermal_resistivity_at_300_K_m_K_per_kW": 3.9, "conductivity_at_300_K_with_part_of_the_scattering_W_per_m_K": {"the change of mass alone": 445, "the change of the bonds alone": 163}, "other_conductivities_W_per_m_K": {"at 200 K": {"pure": 892, "with_defects": 207}, "at 400 K": {"pure": 306, "with_defects": 138}, "at 600 K": {"pure": 182, "with_defects": 104}, "with boundaries that limit free paths to 20 nm, at 300 K": {"pure": 37.5, "with_defects": 29.2}, "with boundaries that limit free paths to 100 nm, at 300 K": {"pure": 113, "with_defects": 63.0}, "with boundaries that limit free paths to 1000 nm, at 300 K": {"pure": 279, "with_defects": 104}}, "below_which_half_of_the_heat_is_carried_by_relaxation_times_at_300_K": {"frequency_THz": {"pure": 5.5}, "free_path_nm": {"pure": 510}}, "mean_scattering_rates_of_phonons_at_300_K_per_ns": {"2 THz": {"by_their_mass_alone": 0.0047}, "3 THz": {"by_their_mass_alone": 0.025, "in_the_pure_crystal": 8.7}, "4 THz": {"by_their_mass_alone": 0.089, "in_the_pure_crystal": 7.2}, "6 THz": {"by_their_mass_alone": 0.6, "in_the_pure_crystal": 25}, "8 THz": {"by_their_mass_alone": 3.0, "in_the_pure_crystal": 32}, "12 THz": {"by_their_mass_alone": 2.2}}}, "lowest_resonance": {"frequency_THz": 3.0}, "the_guest's_neighbours": [{"to": "1 Si", "stretching_constant_eV_per_Å2": -0.5}, {"to": "3 Si"}], "C's_neighbours_in_the_pure_crystal": [{"to": "4 Si", "distance_Å": 1.89, "stretching_constant_eV_per_Å2": 10.1}], "principal_stiffnesses_against_moving_that_atom_alone_eV_per_Å2": {"F": [3.4], "C in the pure crystal": [24.3, 24.3, 24.3]}}}, "structure": {"host": {"cell_in_Å": {"r²SCAN": {"a": 4.354}, "HSE06": {"a": 4.344}, "PBEsol": {"a": 4.358}}, "sites_in_r²SCAN": [["Si", "4a", 0.0, 0.0, 0.0], ["C", "4c", 0.25, 0.25, 0.25]], "starting_structure": "a measured one from the Crystallography Open Database"}, "the_guest's_place_in_r²SCAN_as_fractions_of_the_cell": [0.29, 0.291, 0.21], "nearby_atoms_in_r²SCAN_in_Å_from_the_guest_with_x_along_a_and_y_in_the_plane_of_a_and_b": [["F", 0.0, 0.0, 0.0], ["Si", 1.04, 1.04, -1.04], ["Si", -1.46, -1.46, -1.11], ["Si", 1.11, -1.46, 1.46], ["Si", -1.46, 1.11, 1.46], ["C", 2.01, 2.01, 0.18], ["C", -0.18, 2.01, -2.01], ["C", 2.01, -0.18, -2.01], ["C", -2.36, 2.01, 0.16], ["C", -2.36, -0.16, -2.01], ["C", 2.01, -0.16, 2.36], ["C", 2.01, -2.36, 0.16], ["C", -0.16, -2.36, -2.01], ["C", -0.16, 2.01, 2.36], ["C", -2.36, -2.36, 0.19], ["C", -0.19, -2.36, 2.36], ["C", -2.36, -0.19, 2.36]]}, "notes": {"on all the methods": ["These values are for this defect alone, spread at random, with no clusters or precipitates. The higher concentrations may be far more than the crystal can dissolve.", "A charged defect comes with free carriers or with other defects that balance its charge, and their own scattering is left out, as is any heat that carriers conduct. For a shallow dopant, the free carriers can scatter more than the dopant does.", "The charge's pull on the ions is included only within the supercell. In 16 tests in r²SCAN, carrying it on to 11 Å by Coulomb's law typically raised the added resistivity by about 10% (from −4 to +21%), so it's probably a little low here, unless other charges screen that pull. The rates at the lowest frequencies typically rose by half, and at most nearly threefold, while some others fell. In 56 more tests it moved the lowest resonance by over 10% in about a tenth, and at most by a factor of two.", "Scattering by the defect's spin, or by its hopping between equivalent distortions, is left out.", "Spin–orbit coupling is left out.", "In r²SCAN, the added resistivity at 1e20 per cm³ changes by 7.8% without the finest mesh of wavevectors, by relaxation times, and by 2.3% if the second neighbours' own force constants come from the strain alone.", "In the small supercell, one k-point leaves a force of up to 0.12 eV/Å in r²SCAN on the structure that was relaxed with several. So the defect feels its periodic images strongly there, and the other methods' differences from r²SCAN are less sure.", "The pure crystal's own force constants and scattering rates were calculated once beforehand, in 93 core-hours, which the runs below leave out.", "VASP prints its BRMIX warning once in a charged cell's first, rough run, since that starts from neutral atoms' density. That one is harmless."], "on r²SCAN": ["The guest is held so loosely that it would move by 0.20 Å (root mean square) along its softest direction at 300 K, against 0.04 Å in the pure crystal. Harmonic force constants describe that poorly, so these values are rough."], "on HSE06": ["The guest is held so loosely that it would move by 0.17 Å (root mean square) along its softest direction at 300 K, against 0.04 Å in the pure crystal. Harmonic force constants describe that poorly, so these values are rough."], "on PBEsol": ["The guest is held so loosely that it would move by 0.17 Å (root mean square) along its softest direction at 300 K, against 0.05 Å in the pure crystal. Harmonic force constants describe that poorly, so these values are rough."]}, "run_times": ["r²SCAN relaxation in VASP, 4 runs (64 to 216 atoms): 188 to 2,081 s each on 32 vCPUs (AMD EPYC).", "r²SCAN relaxation in VASP (64 atoms): 66 s on 16 vCPUs (AMD EPYC).", "r²SCAN force constants in VASP (64 atoms): 1,479 s on 16 vCPUs (Intel Xeon).", "the change in the force constants, and the supercell's stability, 4 runs: 1 to 2 s each on 4 vCPUs (AMD EPYC, Intel Xeon).", "r²SCAN force constants in VASP, 3 runs (216 atoms): 1,868 to 2,235 s each on 32 vCPUs (Intel Xeon).", "the T-matrix, and the Boltzmann equation in phono3py, 3 runs: 328 to 581 s each on 16 vCPUs (AMD EPYC, Intel Xeon).", "the scattering's phase shifts, for any resonances, 3 runs: 73 to 89 s each on 16 vCPUs (AMD EPYC, Intel Xeon).", "HSE06 relaxation in VASP (64 atoms): 722 s on 16 vCPUs (Intel Xeon).", "HSE06 single point, with the orbitals' phases, in VASP (64 atoms): 281 s on 16 vCPUs (AMD EPYC).", "HSE06 force constants in VASP (64 atoms): 1,602 s on 16 vCPUs (AMD EPYC).", "PBEsol relaxation in VASP (64 atoms): 180 s on 16 vCPUs (AMD EPYC).", "PBEsol force constants in VASP (64 atoms): 373 s on 16 vCPUs (AMD EPYC)."]}